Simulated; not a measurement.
{"formula": "EuAl2", "space_group": "Fd-3m", "property": "surface energy and work function", "of": {"face": "(1 1 0)", "termination": "half a plane of Al, with EuAl at 1.42 Å beneath it as cut"}, "method": {"name": "r²SCAN on a slab", "program": "dft", "known_error": "In our r²SCAN tests on four faces of Fe and Ni, work functions were 0.25 to 1.0 eV too low, and Fe's mean surface energy matched measurement; other magnets' are untested."}, "notes": ["The slab was started in the crystal's magnetic order, and no other was tried at the face.", "The surface stress is rough: in our test on one face of a metal, it went from 0.8 to 1.9 N/m with the mesh and the thickness.", "The moments are sizes, for each element's outermost atoms, however deep those lie. Each is within a sphere whose radius is about 0.4 of its atom's shortest bond, so a change in that bond at the face changes the value by that alone.", "The cut leaves half of one plane on each side, and a face that ends in a whole plane can have very different values.", "The cut breaks 30.6 Eu–Al (3.33 Å), 13.1 Al–Al (2.84 Å) and 4.4 Eu–Eu (3.48 Å) bonds per nm², for the two new faces together.", "The slab is bare and stoichiometric. A learned potential (PET-OMat) chose its cut and starting positions, from which r²SCAN relaxed it. A reconstruction may have been missed, and no other thickness was tried.", "The remaining notes are on the crystal's structure and ground state.", "r²SCAN puts Eu's filled 4f levels too high, which narrows the gap of a compound of divalent Eu or closes it, and its volume can be 5% too small.", "r²SCAN can choose the wrong magnetic order in a metal."], "caution": "The crystal's structure or ground state is in some doubt; see the notes after the results.", "structure": {"origin_choice": 2, "cell": {"a": 8.042}, "sites": [["Eu", "8a", 0.125, 0.125, 0.125], ["Al", "16d", 0.5, 0.5, 0.5]], "relaxed_in": "r²SCAN", "starting_structure": "a calculated one from the Materials Project", "slab": {"atoms": 24, "thickness_A": 11.4, "surface_cell": {"a": 5.69, "b": 8.04, "gamma": 90.0}}}, "values": {"surface_energy_J_per_m2": 1.14, "work_function_eV": 3.74, "tensile_surface_stress_averaged_over_directions_N_per_m": 0.3, "outer_atoms_move_out_from_slab_middle_A": {"Al": -0.23}, "moment_within_spheres_of_topmost_atoms_μB": {"Eu": 6.9}, "their_moment_within_spheres_in_the_crystal_μB": {"Eu": 6.86}}, "ground_state": {"method": "r²SCAN", "program": "dft", "energy_above_hull_meV_per_atom": 0, "magnetic_order": "antiferromagnetic"}, "notes_on_the_results": {"notes": ["Another cut of this face gives 1.22 J/m², as the mean of its two sides.", "The remaining notes are on the crystal's structure and ground state.", "Learned potentials relaxed some other structures of this formula and put them higher, and DFT didn't calculate them, so one may still be lower."]}, "run_times": {"this_property": ["The learned potential PET-OMat, first guess at the structure, which DFT may not use (12 atoms): 9 s on 4 vCPUs (Intel Xeon).", "The learned potential PET-OMat, screening and relaxations of candidate slabs, 3 runs (at most 96 atoms): from 44 s (1 face) to 2.5 min (7 faces) on 16 vCPUs (AMD EPYC), summing to 4.1 min.", "r²SCAN relaxation in a fixed cell, 6 runs (spin-polarised, cell with vacuum): from 51 s (24 atoms, 35 k-points, 4 steps) to 2.2 min (36 atoms, 28 k-points, 4 steps) on 16 vCPUs, summing to 8.2 min.", "r²SCAN single point, 10 runs (spin-polarised): from 22 s (12 atoms, 900 k-points) to 3.2 min (24 atoms, 70 k-points, cell with vacuum) on 16 vCPUs, summing to 15 min.", "Together these used 7.4 vCPU-hours.", "These runs were for 6 cuts of its faces together."]}}